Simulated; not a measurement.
{"formula": "Ba5Rh2Au", "space_group": "I4/mcm", "property": "relaxed structure and formation energy", "method": {"name": "r²SCAN", "program": "dft", "known_error": "On alloys and other crystals with few anions or none in our tests, it missed measured formation enthalpies by 0.05 eV per atom and volumes by 1.5% on average. Its competing phases and elements may have used any of our builds. Put on one zero, their energies agreed within 0.13 meV per atom in nine of ten, but about one magnetic run in fifty ended in another state."}, "notes": ["A learned potential took the relaxation's first steps, and DFT finished it. No distortion of lower symmetry was looked for, except any that an order of spins or orbitals brings, so the crystal may be unstable against one.", "The values with spin–orbit coupling rest on a further run, with no atom moved. All the others leave it out.", "The hull is built from a list of measured and predicted phases of these elements, in the same method. Most of those were relaxed by a learned potential and then loosely by DFT, which in a few left the potential's cell as it was.", "In our tests the cohesive energies of 22 transition metals missed by 0.4 eV per atom on average, and a compound carries its elements' errors in proportion.", "The states at the Fermi level are averaged over about 0.1 eV.", "A label such as Ba1 counts that element's sites, in the structure's order.", "The formation energy is relative to bcc Ba, fcc Rh and fcc Au.", "Our list of phases has no other structure of this formula, so none was compared."], "values": {"formation_energy_eV_per_atom": -0.355, "energy_above_hull_meV_per_atom": 12, "cohesive_energy_eV_per_atom": 3.42, "band_gap_eV": 0.0, "states_at_fermi_level_per_eV_per_atom": 0.81, "unenhanced_sommerfeld_coefficient_mJ_per_K2_per_mol_of_atoms": 1.91, "density_g_per_cm3": 6.6, "volume_Å3_per_atom": 34.26, "magnetic_order": "none", "formation_energy_with_spin_orbit_eV_per_atom": -0.353, "band_gap_with_spin_orbit_eV": 0.0, "states_at_fermi_level_with_spin_orbit_per_eV_per_atom": 0.74, "dimensions_of_bonding": 3, "is_polar": false, "nearest_neighbours_Å": {"Rh–Rh": 2.87, "Ba–Rh": 3.21, "Ba–Au": 3.61}, "neighbours": {"Ba1": "4 Rh at 3.33 Å, 8 Ba at 3.73 Å and 2 Au at 3.91 Å", "Ba2": "3 Rh (1 at 3.21 and 2 at 3.23 Å), 2 Au at 3.61 Å and 5 Ba at 3.73 to 4.13 Å", "Rh": "1 Rh at 2.87 Å and 8 Ba (2 at 3.21, 4 at 3.23 and 2 at 3.33 Å)", "Au": "10 Ba (8 at 3.61 and 2 at 3.91 Å)"}, "lowest_mixture_of_other_formulas": [{"formula": "Ba5RhAu2", "space_group": "Pbam", "share_of_atoms": 0.5, "formation_energy_eV_per_atom": -0.512, "structure_is_by_analogy": true}, {"formula": "BaRh", "space_group": "R-3m", "share_of_atoms": 0.25, "formation_energy_eV_per_atom": -0.223, "structure_is_from": "Alexandria"}, {"formula": "Ba3Rh", "space_group": "C2/m", "share_of_atoms": 0.25, "formation_energy_eV_per_atom": -0.224, "structure_is_by_analogy": true}], "energy_above_that_mixture_meV_per_atom": 12}, "structure": {"cell": {"a": 8.377, "c": 15.623}, "sites": [["Ba", "4c", 0, 0, 0], ["Ba", "16l", 0.1711, 0.6711, 0.1323], ["Rh", "8h", 0.3788, 0.8788, 0], ["Au", "4a", 0, 0, 0.25]], "relaxed_in": "r²SCAN", "before_relaxation": {"source": "a calculated one from the Alexandria database", "space_group": "I4/mcm", "cell": {"a": 8.524, "c": 15.63}, "sites": [["Ba", "4c", 0, 0, 0], ["Ba", "16l", 0.1689, 0.6689, 0.1339], ["Rh", "8h", 0.3781, 0.8781, 0], ["Au", "4a", 0, 0, 0.25]]}}, "notes_on_the_results": {"notes": ["No lower state came from starting with parallel spins. The first, coarse run had moments, which died in the relaxation."]}, "run_times": {"relaxation_and_ground_state": ["The learned potential PET-MAD, first guess at the structure, which DFT may not use (16 atoms): 9 s on 4 vCPUs (Intel Xeon).", "r²SCAN single point, 4 runs (16 atoms): from 17 s (75 k-points, light settings) to 42 s (16 k-points, spin-polarised) on 4 vCPUs (AMD EPYC), summing to 2.1 min.", "r²SCAN single point (16 atoms, 200 k-points): 16 s on 16 vCPUs (AMD EPYC).", "r²SCAN relaxation, 2 runs (16 atoms, 75 k-points, spin-polarised, 7 steps): 34 to 35 s each on 16 vCPUs (AMD EPYC).", "r²SCAN single point with band energies (16 atoms, 5×5×5 k-mesh, bands at 61 k-points): 21 s on 16 vCPUs (AMD EPYC).", "r²SCAN single point with density of states (16 atoms, 32 k-points, 256-point k-mesh for the density of states): 16 s on 16 vCPUs (AMD EPYC).", "r²SCAN+SOC single point with density of states (16 atoms, 32 k-points, 256-point k-mesh for the density of states): 36 s on 16 vCPUs (AMD EPYC).", "Together these used 51 vCPU-minutes."]}}